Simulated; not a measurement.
{"formula": "C8H10O4", "space_group": "P-1", "property": "relaxed structure and formation energy", "method": {"name": "r²SCAN+rVV10", "program": "dft", "known_error": "On molecular and organic crystals with hydrogen in our tests, none with a Hubbard U, it put 14 formation energies 0.1 eV per atom below their measured enthalpies, and made volumes 5% too small, on average. Its competing phases and elements may have used any of our builds. Put on one zero, their energies agreed within 0.13 meV per atom in nine of ten, but about one magnetic run in fifty ended in another state."}, "notes": ["The hull is built from a list of measured and predicted phases of these elements, in the same method. Most of those were relaxed by a learned potential and then loosely by DFT, which in a few left the potential's cell as it was.", "The formation energy leaves out zero-point energy, which matters with so much hydrogen.", "The cohesive energy is relative to free atoms, and not to free molecules.", "An organic compound can lie far above the hull and still keep, since its bonds change only over high barriers.", "A label such as C1 counts that element's sites, in the structure's order.", "The formation energy is relative to graphite, H₂ molecules and O₂ molecules.", "Our list of phases has no other structure of this formula, so none was compared.", "In a crystal of molecules, the gap in r²SCAN+rVV10 was typically 35 to 45% narrower than by G₀W₀ in our tests."], "values": {"formation_energy_eV_per_atom": -0.366, "energy_above_hull_meV_per_atom": 245, "cohesive_energy_eV_per_atom": 4.75, "band_gap_eV": 2.64, "gap_is_direct": true, "least_direct_gap_eV": 2.64, "density_g_per_cm3": 1.46, "volume_Å3_per_atom": 8.8, "magnetic_order": "none", "dimensions_of_bonding": 0, "is_polar": false, "nearest_neighbours_Å": {"C–H": 1.08, "C–O": 1.22}, "neighbours": {"C1": "2 O at 1.22 and 1.35 Å and 1 C at 1.47 Å", "C2 and C4": "1 H at 1.08 Å and 2 C at 1.35 to 1.47 Å (C–C–C 126 to 127°)", "C3": "3 H at 1.09 Å and 1 O at 1.44 Å", "H1, H2, H3, H4 and H5": "1 C at 1.08 to 1.09 Å", "O1": "1 C at 1.22 Å", "O2": "2 C at 1.35 and 1.44 Å (115° apart)"}, "lowest_mixture_of_other_formulas": [{"formula": "H2O", "space_group": "R-3", "share_of_atoms": 0.545, "formation_energy_eV_per_atom": -1.067, "structure_is_from": "the Materials Project"}, {"formula": "C", "share_of_atoms": 0.341}, {"formula": "CH4", "space_group": "I-43m", "share_of_atoms": 0.114, "formation_energy_eV_per_atom": -0.258, "structure_is_from": "the Materials Project"}], "energy_above_that_mixture_meV_per_atom": 245}, "measured": ["Measured at 213 K: a = 5.709 Å, b = 5.719 Å, c = 6.896 Å, α = 93.48°, β = 108.29° and γ = 94.95° (Journal of the American Chemical Society, 2003; COD 4113700). The relaxed volume is 8.7% smaller. In the measured cell, the relaxed fractional coordinates put every atom but H within 0.07 Å of its measured place, and every H within 0.23 Å. A measured place of H is often rough, above all where it was found with X-rays, which hardly see H and put it too near the atom that it is bonded to.", "Measured: volume 9.33 Å³/atom (293 K, diffraction).", "Measured: volume 9.46 Å³/atom (213 K, diffraction)."], "structure": {"cell": {"a": 5.466, "b": 5.636, "c": 6.57, "alpha": 93.48, "beta": 105.11, "gamma": 95.67}, "sites": [["C", "2i", 0.0652, 0.1536, 0.2718], ["C", "2i", 0.1709, 0.9282, 0.3213], ["C", "2i", 0.3112, 0.6861, 0.8926], ["C", "2i", 0.4053, 0.9039, 0.4444], ["H", "2i", 0.0446, 0.7669, 0.2515], ["H", "2i", 0.2271, 0.5793, 0.9958], ["H", "2i", 0.3021, 0.5782, 0.7466], ["H", "2i", 0.4531, 0.7231, 0.4623], ["H", "2i", 0.5068, 0.7572, 0.9736], ["O", "2i", 0.1724, 0.3566, 0.3223], ["O", "2i", 0.1796, 0.8928, 0.8446]], "relaxed_in": "r²SCAN+rVV10", "before_relaxation": {"source": "a measured one from the Crystallography Open Database", "space_group": "P-1", "cell": {"a": 5.709, "b": 5.719, "c": 6.896, "alpha": 93.48, "beta": 108.29, "gamma": 94.95}, "sites": [["C", "2i", 0.0684, 0.15, 0.273], ["C", "2i", 0.1764, 0.9275, 0.3242], ["C", "2i", 0.3046, 0.6911, 0.8885], ["C", "2i", 0.4058, 0.9051, 0.4456], ["H", "2i", 0.067, 0.792, 0.263], ["H", "2i", 0.242, 0.599, 0.981], ["H", "2i", 0.297, 0.599, 0.765], ["H", "2i", 0.445, 0.746, 0.463], ["H", "2i", 0.467, 0.757, 0.952], ["O", "2i", 0.1725, 0.347, 0.3177], ["O", "2i", 0.1725, 0.8952, 0.8373]]}}, "notes_on_the_results": {"notes": ["DFT reaches this structure both by itself and after a learned potential has taken the relaxation's first steps. No distortion of lower symmetry was looked for, except any that an order of spins or orbitals brings, so the crystal may be unstable against one.", "Its volume ends 9% smaller than in the measured structure from which it began. The calculation leaves out thermal and zero-point expansion.", "The strongest bonds, judged by their lengths, form separate C₈H₁₀O₄ groups, and the shortest contact between those is H–H at 2.39 Å. Between atoms other than H it is C–O at 3.14 Å.", "No moments survive from a start with parallel spins.", "The band gap is direct, at the zone-boundary point k = (0.5, 0, −0.5). The valence bands are as high at a point near k = (0.42, 0.05, −0.29), to within 0.01 eV. Here k is in the reciprocal axes of the conventional cell."]}, "run_times": {"relaxation_and_ground_state": ["The learned potential PET-MAD, first guess at the structure, which DFT may not use (22 atoms): 15 s on 4 vCPUs (Intel Xeon).", "r²SCAN+rVV10 single point, 2 runs (22 atoms, 48 k-points, spin-polarised): 4 to 8 s each on 16 vCPUs (AMD EPYC).", "r²SCAN+rVV10 relaxation, 5 runs (22 atoms): from 6 s (48 k-points, 2 steps) to 21 s (48 k-points, 18 steps) on 16 vCPUs (Intel Xeon), summing to 73 s.", "r²SCAN+rVV10 single point with band energies, 3 runs (22 atoms, 48 k-points): from 3 s (bands at 31 k-points) to 10 s (bands at 194 k-points) on 16 vCPUs, summing to 19 s.", "Together these used 29 vCPU-minutes."]}}